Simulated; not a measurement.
{"formula": "CaMnSe2", "space_group": "R-3m", "property": "band gap and magnetic moments under pressure", "method": {"name": "r²SCAN, from cells of slightly less and more volume with the shape and atoms relaxed, at 0 K", "program": "dft", "known_error": "In our tests of r²SCAN on nine mostly stiff crystals without moments, the gap's dE/d ln V was on average 1.0 eV from the measured one and its dE/dP 7 meV per GPa, though a soft crystal's error per GPa can be many times that, and those tests say nothing of a magnet's slopes."}, "notes": ["The remaining notes are on the crystal's structure and ground state.", "r²SCAN can choose the wrong magnetic order, or give one to a crystal that really has none."], "caution": "The crystal's structure or ground state is in some doubt; see the notes after the results.", "values": {"gap_slope_with_pressure_meV_per_GPa": -56.2, "gap_slope_with_log_volume_eV": 3.41, "least_direct_gap_slope_with_log_volume_eV": 3.23, "log_moment_slope_with_log_volume": 0.12, "hydrostatic_bulk_modulus_GPa": 60.6}, "structure": {"cell": {"a": 4.033, "c": 19.627}, "sites": [["Ca", "3a", 0, 0, 0], ["Mn", "3b", 0, 0, 0.5], ["Se", "6c", 0, 0, 0.2426]], "relaxed_in": "r²SCAN", "starting_structure": "a calculated one from the Materials Project"}, "ground_state": {"method": "r²SCAN", "program": "dft", "energy_above_hull_meV_per_atom": 59, "band_gap_eV": 1.92, "magnetic_order": "antiferromagnetic"}, "notes_on_the_results": {"notes": ["With 2% less and more volume (steps of 0.02 in ln V), and the shape and atoms relaxed, in the same magnetic order, the pressure changes by +1.26 and −1.16 GPa, which is a bulk modulus of 60.6 GPa. Each 1% of volume changes a by 0.33% and c by 0.34%.", "The r²SCAN gap changes by −70 meV when squeezed and by +66 meV when stretched, so dE/d ln V is 3.41 eV and dE/dP is −56.2 meV per GPa.", "The least direct gap changes by −66 meV when squeezed and by +63 meV when stretched, so its dE/d ln V is 3.23 eV and its dE/dP is −53.3 meV per GPa.", "The integral of the spin density's size, which is 1.21 μB per atom, changes by −0.24% when squeezed and by +0.23% when stretched, so d ln m/d ln V is 0.12.", "The remaining notes are on the crystal's structure and ground state.", "Without a U, the gap in r²SCAN of a compound with moments on an open d shell can be several times too narrow."]}, "run_times": {"this_property": ["r²SCAN relaxation in a fixed cell, 7 runs (16 atoms, 120 k-points, spin-polarised): from 23 s (1 step) to 52 s (3 steps) on 16 vCPUs (Intel Xeon), summing to 4.6 min.", "r²SCAN single point with band energies, 3 runs (16 atoms, 120 k-points, bands at 33 k-points, spin-polarised): 25 to 34 s each on 16 vCPUs (Intel Xeon), summing to 89 s.", "Together these used 97 vCPU-minutes."]}}